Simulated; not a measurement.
{"formula": "BiFeO4", "space_group": "I4_1md", "property": "surface energy and work function", "of": {"face": "(1 0 1)", "terminations": ["half a plane of Bi, with O at 0.93 Å and Fe at 1.08 Å beneath it as cut", "half a plane of Bi, with O at 0.90 Å and BiO2 at 1.21 Å beneath it as cut"]}, "method": {"name": "r²SCAN on a slab", "program": "dft"}, "notes": ["The cut leaves half of one plane on each side, and a face that ends in a whole plane can have very different values.", "The cut breaks 12.8 Bi–O (2.10 to 2.12 Å) and 3.2 Fe–O (1.99 Å) bonds per nm², for the two new faces together.", "The slab's two sides differ, so its energy and stress are their means, and any pair of numbers is in the order of the terminations.", "The slab is bare and stoichiometric. A learned potential (PET-OMat) chose its cut and starting positions, from which r²SCAN relaxed it, with its middle held.", "The values leave out spin–orbit coupling.", "The remaining notes are on the crystal's structure and ground state.", "Without a U, r²SCAN can turn an insulating oxide or halide with moments into a metal.", "r²SCAN can give a metal moments that are too large, or that the real one lacks, and can choose the wrong order."], "caution": "Some of these results are doubtful; see the notes after them.", "structure": {"cell": {"a": 6.753, "c": 6.366}, "sites": [["Bi", "4a", 0, 0, 0], ["Fe", "4a", 0, 0, 0.4834], ["O", "8b", 0, 0.3015, 0.5032], ["O", "8b", 0, 0.311, 0.9841]], "relaxed_in": "r²SCAN", "starting_structure": "a calculated one from the Open Quantum Materials Database", "slab": {"atoms": 72, "thickness_A": 13.9, "surface_cell": {"a": 5.74, "b": 11.14, "gamma": 101.4}}}, "values": {"mean_surface_energy_J_per_m2": null, "work_function_eV": null}, "ground_state": {"method": "r²SCAN", "program": "dft", "energy_above_hull_meV_per_atom": 78, "magnetic_order": "antiferromagnetic"}, "notes_on_the_results": {"notes": ["The slab, or the cell that it's set against, may not have kept the crystal's state of spins and orbitals. So its figures are unreliable, and none is given as a value.", "In r²SCAN+U (U = 2.5 eV on Fe) the crystal has a gap of 0.21 eV. Here it's relaxed and cut without the U, which our slabs keep only for closed shells, or for magnets with a clear gap. The slab's d or f electrons may still have settled in other orbitals than the crystal's, which isn't checked directly.", "The remaining notes are on the crystal's structure and ground state.", "Spin–orbit coupling takes the ground state's density of states at the Fermi level from 0.04 to 0.02 per eV per atom."], "on_the_method": {"known_error": "None applies, since it gives no value."}}, "run_times": {"this_property": ["The learned potential PET-OMat, first guess at the structure, which DFT may not use (12 atoms): 6 s on 4 vCPUs (AMD EPYC).", "The learned potential PET-OMat, screening and relaxations of candidate slabs, 3 runs (at most 96 atoms): from 53 s (1 face) to 4.3 min (13 faces) on 16 vCPUs (Intel Xeon), summing to 6.8 min.", "r²SCAN relaxation in a fixed cell, 5 runs (spin-polarised, cell with vacuum): from 2.8 min (48 atoms, 36 k-points, 11 steps) to 15 min (72 atoms, 28 k-points, 15 steps) on 16 vCPUs (Intel Xeon), summing to 34 min.", "r²SCAN single point, 10 runs (spin-polarised): from 53 s (12 atoms, 1,400 k-points) to 6.4 min (72 atoms, 50 k-points, cell with vacuum) on 16 vCPUs (Intel Xeon), summing to 30 min.", "r²SCAN single point with band energies (72 atoms, 50 k-points, bands at 22 k-points, spin-polarised, cell with vacuum): 9.5 min on 16 vCPUs (Intel Xeon).", "Together these used 21 vCPU-hours.", "These runs were for 5 cuts of its faces together."]}}